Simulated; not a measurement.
{"formula": "Sr3Ca2Mg4", "space_group": "P-3m1", "property": "electric field gradients and quadrupole couplings", "method": {"name": "r²SCAN", "program": "dft", "known_error": "In our tests on 74 crystals, none a known magnet or with a U, 83 quadrupole couplings lay typically 10% from the measured ones, but small ones can be far off, and in four salts with nearly degenerate d orbitals Fe's Mössbauer splittings were mostly 1.6 to 3 times too large."}, "notes": ["The gradients are for atoms at rest. Vzz is the tensor's principal value of largest size. A coupling is the size of eQVzz/h, for the isotope's tabulated quadrupole moment Q (Stone, IAEA, INDC(NDS)-0833, 2021). A site's number counts its element's sites in the structure's order.", "The gradients are those of the magnetic state, whose order, uneven filling of the orbitals or slight distortion can give a site a gradient or an asymmetry that the structure's symmetry forbids. Where it makes a site's atoms differ, the largest is given. An NQR line leaves out the hyperfine field of that order, which would split it."], "caution": "Some of these results are doubtful; see the notes after them.", "structure": {"cell": {"a": 5.895, "c": 10.871}, "sites": [["Sr", "1a", 0, 0, 0], ["Sr", "2d", "1/3", "2/3", 0.4188], ["Ca", "2d", "1/3", "2/3", 0.7908], ["Mg", "2c", 0, 0, 0.3426], ["Mg", "2d", "1/3", "2/3", 0.1015]], "relaxed_in": "r²SCAN", "starting_structure": "a calculated one from the Alexandria database"}, "values": {"sites": {"Sr1": {"Vzz_1e21_V_per_m2": 0.84, "asymmetry": 0.0, "isotope": "87Sr", "quadrupole_coupling_size_MHz": 6.23, "highest_NQR_line_MHz": 1.04}, "Sr2": {"Vzz_1e21_V_per_m2": -1.22, "asymmetry": 0.0, "isotope": "87Sr", "quadrupole_coupling_size_MHz": 9.0, "highest_NQR_line_MHz": 1.5}, "Ca": {"Vzz_1e21_V_per_m2": 0.25, "asymmetry": 0.0, "isotope": "43Ca", "quadrupole_coupling_size_MHz": 0.247, "highest_NQR_line_MHz": 0.053}, "Mg1": {"Vzz_1e21_V_per_m2": 0.05, "asymmetry": 0.0, "Vzz_axis": "along c (along its bonds to Mg and Sr)", "isotope": "25Mg", "quadrupole_coupling_size_MHz": 0.254, "highest_NQR_line_MHz": 0.076}, "Mg2": {"Vzz_1e21_V_per_m2": 0.38, "asymmetry": 0.0, "Vzz_axis": "along c (along its bonds to Ca and Sr)", "isotope": "25Mg", "quadrupole_coupling_size_MHz": 1.82, "highest_NQR_line_MHz": 0.546}}}, "ground_state": {"method": "r²SCAN", "program": "dft", "energy_above_hull_meV_per_atom": 72, "magnetic_order": "ferromagnetic", "kind_of_order_is_decided_in_this_method": false}, "notes_on_the_results": {"notes": ["At Sr1, Sr2 and Ca, a coarser mesh of k-points may change the gradient by up to a quarter, or by 0.04 × 10²¹ V/m² where it is small.", "The remaining notes are on the crystal's structure and ground state.", "The magnetic order is undecided, since no order with opposed spins was tried. DFT often gives a metal weak moments that the real one lacks, so this one's may not be real."]}, "run_times": {"this_property": ["r²SCAN single point with electric field gradients, 2 runs (9 atoms, spin-polarised): 36 s (726 k-points) and 61 s (1,536 k-points) on 16 vCPUs (AMD EPYC)."]}}